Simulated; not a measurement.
{"formula": "ScRh6Al5", "space_group": "Cmmm", "property": "plasma frequency and Fermi velocity", "method": {"name": "r²SCAN", "program": "The DFT code and BoltzTraP2 26.3.1", "known_error": "In our tests on 28 metals, its plasma frequencies missed the measured ones by 13% in the median and were mostly too high, most of all in the magnets Fe and FeSn, at 1.7 and 2.6 times the measured."}, "notes": ["BoltzTraP2 interpolated the bands from 4048 irreducible k-points. The sums over the Fermi surface are at 300 K, without spin–orbit coupling. The plasma frequency is Drude's, unscreened. All electrons are taken to have one mean free path λ, which isn't calculated. Correlations that make electrons heavier are left out."], "values": {"plasma_frequency_eV": 4.11, "rms_fermi_velocity_1e5_m_per_s": 6.28, "resistivity_times_mean_free_path_1e-16_ohm_m2": 20.3, "lowest_plasma_frequency_eV": 3.67, "highest_plasma_frequency_eV": 4.46, "resistivity_times_mean_free_path_along_best_axis_1e-16_ohm_m2": 18.3, "resistivity_times_mean_free_path_along_worst_axis_1e-16_ohm_m2": 21.8}, "structure": {"cell": {"a": 4.261, "b": 12.781, "c": 6.047}, "sites": [["Sc", "2a", 0, 0, 0], ["Rh", "4l", 0, 0.5, 0.2594], ["Rh", "8n", 0, 0.1699, 0.2548], ["Al", "2d", 0, 0, 0.5], ["Al", "4i", 0, 0.3321, 0], ["Al", "4j", 0, 0.3344, 0.5]], "relaxed_in": "r²SCAN", "starting_structure": "a calculated one from the Alexandria database"}, "ground_state": {"method": "r²SCAN", "program": "dft", "energy_above_hull_meV_per_atom": 5, "magnetic_order": "none"}, "notes_on_the_results": {"notes": ["The plasma frequency is 4.46 eV along a, 4.16 along b and 3.67 along c, with a root mean square of 4.11. On their own k-mesh, these sums have 0.22 states per eV and atom at the Fermi level.", "The resistivity times λ is 18.3 × 10⁻¹⁶ Ω m² along a, 21.3 along b and 21.8 along c, with a harmonic mean of 20.3."]}, "run_times": {"this_property": ["r²SCAN single point with band energies, 13 runs (12 atoms, 270 k-points): from 7 s (bands at 88 k-points) to 24 s (bands at 1,012 k-points) on 16 vCPUs (AMD EPYC), summing to 2.9 min.", "BoltzTraP2, band interpolation and Boltzmann transport, 4 runs (12 atoms, 6 bands): from 6 s (88 irreducible k-points) to 22 s (1,463 irreducible k-points) on 4 vCPUs (AMD EPYC), summing to 47 s.", "BoltzTraP2, band interpolation and Boltzmann transport (12 atoms, 6 bands, 4,048 irreducible k-points): 64 s on 32 vCPUs (AMD EPYC).", "Together these used 84 vCPU-minutes."]}}